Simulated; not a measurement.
{"formula": "CsNaSnBr6", "space_group": "P312", "property": "relaxed structure and formation energy", "method": {"name": "r²SCAN+rVV10", "program": "dft"}, "notes": ["A learned potential took the relaxation's first steps, and DFT finished it. No distortion of lower symmetry was looked for, except any that an order of spins or orbitals brings, so the crystal may be unstable against one.", "The values with spin–orbit coupling rest on a further run, with no atom moved. All the others leave it out.", "The hull is built from a list of measured and predicted phases of these elements, in the same method. Most of those were relaxed by a learned potential and then loosely by DFT, which in a few left the potential's cell as it was.", "The formation energy is relative to bcc Cs, bcc Na, grey Sn and solid Br₂.", "Our list of phases has no other structure of this formula, so none was compared.", "The gap of a halide in r²SCAN+rVV10 is typically 25 to 35% too narrow, by our tests."], "values": {"formation_energy_eV_per_atom": -1.265, "energy_above_hull_meV_per_atom": 78, "cohesive_energy_eV_per_atom": 2.85, "band_gap_eV": 2.48, "gap_is_direct": false, "least_direct_gap_eV": 2.53, "density_g_per_cm3": 3.54, "volume_Å3_per_atom": 39.35, "magnetic_order": "none", "formation_energy_with_spin_orbit_eV_per_atom": -1.261, "band_gap_with_spin_orbit_eV": 2.4, "least_direct_gap_with_spin_orbit_eV": 2.42, "dimensions_of_bonding": 3, "is_polar": false, "nearest_neighbours_Å": {"Sn–Br": 2.63, "Na–Br": 2.91, "Cs–Br": 3.56}, "neighbours": {"Cs": "6 Br at 3.56 Å [CsBr₆ octahedron, angles 79 to 105°]", "Na": "6 Br at 2.91 Å [NaBr₆ octahedron, angles 78 to 95°]", "Sn": "6 Br at 2.63 Å [SnBr₆ octahedron]", "Br": "1 Sn at 2.63 Å, 1 Na at 2.91 Å and 1 Cs at 3.56 Å"}, "lowest_mixture_of_other_formulas": [{"formula": "Cs2SnBr6", "space_group": "Fm-3m", "share_of_atoms": 0.5, "formation_energy_eV_per_atom": -1.459, "structure_is_from": "the Materials Project"}, {"formula": "Na2SnBr6", "space_group": "P2_1/c", "share_of_atoms": 0.5, "formation_energy_eV_per_atom": -1.226, "structure_is_by_analogy": true}], "energy_above_that_mixture_meV_per_atom": 78}, "structure": {"cell": {"a": 7.201, "c": 7.885}, "sites": [["Cs", "1a", 0, 0, 0], ["Na", "1d", "1/3", "2/3", 0.5], ["Sn", "1f", "2/3", "1/3", 0.5], ["Br", "6l", 0.378, 0.03, 0.694]], "relaxed_in": "r²SCAN+rVV10", "before_relaxation": {"source": "a calculated one from the Alexandria database", "space_group": "P312", "cell": {"a": 7.481, "c": 7.9}, "sites": [["Cs", "1a", 0, 0, 0], ["Na", "1d", "1/3", "2/3", 0.5], ["Sn", "1f", "2/3", "1/3", 0.5], ["Br", "6l", 0.3877, 0.0346, 0.6959]]}}, "notes_on_the_results": {"notes": ["Through its 6 Br, Na shares edges with 3 Sn. Through its 6 Br, Sn shares edges with 3 Na. That count leaves out Cs.", "No moments survive from a start with parallel spins.", "The band gap is indirect, from M to Γ. The least direct gap lies at Γ."], "on_the_method": {"known_error": "On compounds with a large volume per atom in our tests, it missed measured formation enthalpies by 0.06 eV per atom and volumes by 1.7% on average. Its competing phases and elements may have used any of our builds. Put on one zero, their energies agreed within 0.13 meV per atom in nine of ten, but about one magnetic run in fifty ended in another state."}}, "run_times": {"relaxation_and_ground_state": ["The learned potential PET-MAD, first guess at the structure, which DFT may not use (9 atoms): 10 s on 4 vCPUs (Intel Xeon).", "r²SCAN+rVV10 single point, 2 runs (9 atoms): 8 s (3×3×3 k-mesh) and 15 s (48 k-points, spin-polarised) on 4 vCPUs (Intel Xeon).", "r²SCAN+rVV10 relaxation (9 atoms, 48 k-points, 6 steps): 16 s on 4 vCPUs (Intel Xeon).", "r²SCAN+rVV10 relaxation (9 atoms, 5×5×5 k-mesh, 2 steps): 10 s on 16 vCPUs (Intel Xeon).", "r²SCAN+rVV10 single point with band energies, 2 runs (9 atoms, 48 k-points): 13 s (bands at 15 k-points) and 22 s (bands at 34 k-points) on 4 vCPUs (Intel Xeon).", "r²SCAN+rVV10+SOC single point with band energies (9 atoms, 3×3×3 k-mesh, bands at 7 k-points): 13 s on 16 vCPUs (Intel Xeon).", "Together these used 12 vCPU-minutes."]}}